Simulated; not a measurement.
{"formula": "Cs3Ba2NpSe6", "space_group": "C2/m", "property": "relaxed structure and formation energy", "method": {"name": "r²SCAN+rVV10", "program": "dft", "known_error": "On compounds of Pa to Cm in our tests, with or without rVV10, it missed over 50 measured formation enthalpies by 0.07 to 0.08 eV per atom and 147 volumes by 2.2% on average."}, "notes": ["A learned potential took the relaxation's first steps, and DFT finished it. No distortion of lower symmetry was looked for, except any that an order of spins or orbitals brings, so the crystal may be unstable against one.", "The values with spin–orbit coupling rest on a further run, with no atom moved and the spins started along c. All the others leave it out. With Pa to Cm we haven't tested the coupling's effect on the formation energy against measurement, and it can differ much between functionals and between programs.", "The hull is built from a list of measured and predicted phases of these elements, in the same method. Most of those were relaxed by a learned potential and then loosely by DFT, which in a few left the potential's cell as it was.", "In our tests the cohesive energies of Th to Cm missed by up to 1 eV per atom.", "A label such as Cs1 counts that element's sites, in the structure's order.", "The formation energy is relative to bcc Cs, bcc Ba, α-Np and trigonal Se.", "Our list of phases has no other structure of this formula, so none was compared.", "A partly filled 5f shell has several states in r²SCAN, and a calculation can end in one that is up to 0.1 eV per atom above the lowest, with another gap and another ranking of the magnetic orders.", "The moments on neptunium are the spins alone, without the orbital moment, which opposes the spin and is usually as large or larger. The real moments on neptunium, and their order, may be quite different, or they may vanish.", "Neptunium has no stable isotope, so this crystal is radioactive.", "With spin–orbit coupling a gap in r²SCAN+rVV10 is usually too narrow, so it needn't be nearer the real one than the gap without.", "r²SCAN+rVV10 can choose the wrong magnetic order, or give one to a crystal that really has none."], "caution": "Some of these results are doubtful; see the notes after them.", "structure": {"cell": {"a": 7.93, "b": 13.665, "c": 8.657, "beta": 107.65}, "sites": [["Cs", "2a", 0, 0, 0], ["Cs", "4g", 0, 0.3229, 0], ["Ba", "4h", 0, 0.1655, 0.5], ["Np", "2d", 0, 0.5, 0.5], ["Se", "4i", 0.2805, 0, 0.6998], ["Se", "8j", 0.2091, 0.3555, 0.6945]], "relaxed_in": "r²SCAN+rVV10", "before_relaxation": {"source": "a calculated one from the Alexandria database", "space_group": "C2/m", "cell": {"a": 8.059, "b": 13.92, "c": 8.74, "beta": 107.94}, "sites": [["Cs", "2a", 0, 0, 0], ["Cs", "4g", 0, 0.3275, 0], ["Ba", "4h", 0, 0.1661, 0.5], ["Np", "2d", 0, 0.5, 0.5], ["Se", "4i", 0.2797, 0, 0.6943], ["Se", "8j", 0.2078, 0.3564, 0.6924]]}}, "values": {"formation_energy_eV_per_atom": -1.77, "energy_above_hull_meV_per_atom": 22, "cohesive_energy_eV_per_atom": 4.1, "band_gap_eV": 0.65, "gap_is_direct": true, "least_direct_gap_eV": 0.65, "density_g_per_cm3": 5.14, "volume_Å3_per_atom": 37.25, "magnetic_order": "antiferromagnetic", "kind_of_order_is_decided_in_this_method": true, "net_moment_μB_per_formula_unit": 0.0, "formation_energy_with_spin_orbit_eV_per_atom": -1.776, "band_gap_with_spin_orbit_eV": 0.51, "dimensions_of_bonding": 3, "is_polar": false, "nearest_neighbours_Å": {"Np–Se": 2.79, "Ba–Se": 3.26, "Cs–Se": 3.54}, "neighbours": {"Cs1": "6 Se (4 at 3.54 and 2 at 3.90 Å)", "Cs2": "6 Se (2 at 3.55, 2 at 3.59 and 2 at 3.82 Å)", "Ba": "6 Se (4 at 3.26 and 2 at 3.27 Å) [BaSe₆ octahedron, angles 74 to 98°]", "Np": "6 Se (4 at 2.79 and 2 at 2.80 Å) [NpSe₆ octahedron]", "Se1": "1 Np at 2.80 Å, 2 Ba at 3.27 Å and 3 Cs (2 at 3.59 and 1 at 3.90 Å)", "Se2": "1 Np at 2.79 Å, 2 Ba at 3.26 Å and 3 Cs (1 at 3.54, 1 at 3.55 and 1 at 3.82 Å)"}, "lowest_mixture_of_other_formulas": [{"formula": "BaSe", "space_group": "Fm-3m", "share_of_atoms": 0.333, "formation_energy_eV_per_atom": -2.395, "structure_is_from": "the Materials Project"}, {"formula": "Cs2Se2", "space_group": "Pbam", "share_of_atoms": 0.333, "formation_energy_eV_per_atom": -1.179, "structure_is_by_analogy": true}, {"formula": "CsNpSe2", "space_group": "P6_3/mmc", "share_of_atoms": 0.333, "formation_energy_eV_per_atom": -1.803, "structure_is_from": "Alexandria"}], "energy_above_that_mixture_meV_per_atom": 22}, "notes_on_the_results": {"notes": ["Through its 6 Se, Ba shares edges with 3 Ba and 3 Np. Through its 6 Se, Np shares edges with 6 Ba. That count leaves out Cs.", "The relaxed crystal is itself among the listed phases, one from Alexandria.", "Its gap is called direct or indirect in the zone of the magnetic cell, which is twice as large as the crystal's primitive cell and folds its bands. r²SCAN puts the filled 5f levels of neptunium too high and the empty ones too low, so the real gap may be much wider than r²SCAN's.", "Spin–orbit coupling changes the gap by at most a third, and on average narrows the direct gaps by under a third of the least one, so the bands are taken not to be inverted by it. Its band edges weren't searched for again with spin–orbit coupling, so its gap with that may be too wide.", "A run with spin–orbit coupling can settle in several states, so it was started both afresh and from the saved density of a run without the coupling. The start from the density gives the values with the coupling, since it ended 20 meV per Np atom below the fresh start, which had a gap of 0.53 eV. These starts can't rule out a still lower state. Each run that read the density was on the DFT code, and its time includes a repeat of the run that saved it."]}, "run_times": {"relaxation_and_ground_state": ["The learned potential PET-OMat, first guess at the structure, which DFT may not use (12 atoms): 8 s on 4 vCPUs (AMD EPYC).", "r²SCAN+rVV10 single point, 2 runs (12 atoms): 55 s (45 k-points, light settings) and 2.5 min (3×3×3 k-mesh, spin-polarised) on 4 vCPUs (Intel Xeon).", "r²SCAN+rVV10 single point, 10 runs (spin-polarised): from 21 s (12 atoms, 45 k-points, light settings) to 3.9 min (24 atoms, 24 k-points, light settings) on 16 vCPUs, summing to 13 min.", "r²SCAN+rVV10 relaxation, 4 runs (spin-polarised): from 84 s (12 atoms, 96 k-points, 2 steps) to 2.8 min (12 atoms, 45 k-points, 7 steps) on 16 vCPUs (AMD EPYC), summing to 7.8 min.", "r²SCAN+rVV10 single point with band energies, 4 runs (24 atoms, spin-polarised): from 61 s (18 k-points, bands at 11 k-points) to 6.4 min (48 k-points, bands at 81 k-points) on 16 vCPUs, summing to 13 min.", "r²SCAN+rVV10+SOC single point with band energies, 2 runs (24 atoms, 18 k-points, bands at 11 k-points): 10 to 21 min each on 16 vCPUs.", "Together these used 18 vCPU-hours."]}}